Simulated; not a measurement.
{"formula": "NbAl3", "space_group": "I4/mmm", "property": "surface energy and work function", "of": {"face": "(1 0 1)", "terminations": ["Al, with Al at 0.88 Å and Nb at 1.75 Å beneath it as cut", "Al, with Nb at 0.88 Å beneath it as cut"]}, "method": {"name": "r²SCAN on a slab", "program": "dft", "known_error": "In our r²SCAN tests, work functions were 0.2 eV too low on average and up to 0.7 (37 faces of 16 crystals), and five elements' mean surface energies within 21% of measurement; compounds' are untested."}, "notes": ["The surface stress is rough: in our test on one face of a metal, it went from 0.8 to 1.9 N/m with the mesh and the thickness.", "The cut breaks 33.3 Al–Al (2.71 to 2.88 Å) and 22.2 Nb–Al (2.71 to 2.88 Å) bonds per nm², for the two new faces together.", "The slab's two sides differ, so its energy and stress are their means, and any pair of numbers is in the order of the terminations.", "The slab is bare and stoichiometric. A learned potential (PET-OMat) chose its cut and starting positions, from which r²SCAN relaxed it, with its middle held. A reconstruction may have been missed, and no other thickness was tried."], "structure": {"cell": {"a": 3.834, "c": 8.577}, "sites": [["Nb", "2a", 0, 0, 0], ["Al", "2b", 0, 0, 0.5], ["Al", "4d", 0, 0.5, 0.25]], "relaxed_in": "r²SCAN", "starting_structure": "a calculated one from the Materials Project", "slab": {"atoms": 16, "thickness_A": 14.0, "surface_cell": {"a": 3.83, "b": 5.07, "gamma": 112.2}}}, "values": {"mean_surface_energy_J_per_m2": 2.29, "work_function_eV": [3.78, 4.36], "mean_tensile_surface_stress_averaged_over_directions_N_per_m": 1.5, "outer_atoms_move_out_from_slab_middle_A": [{"Al": -0.13}, {"Al": -0.11}]}, "ground_state": {"method": "r²SCAN", "program": "dft", "energy_above_hull_meV_per_atom": 0, "magnetic_order": "none"}, "notes_on_the_results": {"notes": ["Another cut of this face gives 2.1 J/m²."]}, "run_times": {"this_property": ["The learned potential PET-OMat, screening and relaxations of candidate slabs, 3 runs (at most 112 atoms): from 21 s (1 face) to 87 s (13 faces) on 16 vCPUs (AMD EPYC), summing to 2.2 min.", "r²SCAN relaxation in a fixed cell, 4 runs (cell with vacuum): from 38 s (16 atoms, 100 k-points, 5 steps) to 85 s (16 atoms, 100 k-points, 6 steps) on 16 vCPUs (AMD EPYC), summing to 4.3 min.", "r²SCAN single point, 4 runs: from 19 s (16 atoms, 225 k-points, cell with vacuum) to 39 s (32 atoms, 88 k-points, cell with vacuum) on 16 vCPUs (AMD EPYC), summing to 1.7 min.", "r²SCAN single point, 4 runs: from 9 s (4 atoms, 3,600 k-points) to 31 s (16 atoms, 225 k-points, cell with vacuum) on 4 vCPUs, summing to 90 s.", "Together these used 2.3 vCPU-hours.", "These runs were for 4 cuts of its faces together."]}}